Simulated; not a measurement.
{"material": "amorphous Tb₀.₈Ge₀.₂O₁.₁₆N₀.₂₉ on 4H-SiC", "family": "amorphous insulators on GaN and silicon carbide", "design": {"channel": "4H-SiC", "host": "Tb", "guest": "Ge", "share": 0.2, "nitrogen": 0.2}, "what": "one cell of amorphous Tb₀.₈Ge₀.₂O₁.₁₆N₀.₂₉", "formula": "Tb32Ge8N12O46", "method": "Quenched from the melt with the learned potential PET-MAD, which also gave the vibrations, and relaxed with its cell in r²SCAN (our DFT code). The gap with vibrations is from one snapshot, so its difference from the gap at rest is noisy. A gap is at Γ. It passes over one filled level for every 20 anions, and up to as many empty ones that are spread over fewer than ten atoms. The optical permittivity is from r²SCAN in VASP.", "check_against_measurements": {"summary": "Barriers for holes were compared with 18 photoemission values from three groups, mostly of simple oxides on GaN. A change of insulator within one group's values was 0.63 eV off, against 1.03 eV for predicting no change, but among the metal oxides alone it was hardly better than predicting no change. Barriers for electrons failed the same check (1.6 eV off, no better than no change), and oxynitrides, the interface's own dipole and the other properties are unchecked.", "properties": {"barrier for holes": {"bar": "missed, with an error in a change of 0.63 eV, where 0.5 was allowed and predicting no change gives 1.03", "least_change_taken_as_resolved": "0.65 eV"}}, "failed": {"barrier for electrons": "an error in a change of 1.63 eV, against a bar of 0.50 and 1.60 for predicting no change"}}, "known_limit": "Against 12 measured cases on GaN and SiC, ten of this method's conduction edges were within about 0.8 eV, as often high as low. MgO's was about 3 eV too low, and that of an oxide of Al and Ti 1.5 eV too high. So a change in the barrier for electrons between insulators was no better than predicting none. Where our DFT code holds a lanthanide's 4f shell in the core, it uses pslibrary's PAW files with an added f projector. That projector was set by agreement with VASP, so a repeat in VASP isn't wholly independent.", "caveats": ["The learned potential treated Tb as Y. DFT has Tb with its 4f shell in the core, so the edges leave out any 4f levels.", "By our own rule, a cell is partly crystallised if its cations' strongest Bragg peak is over half a perfect crystal's. Glassy ones have 0.15 to 0.4 of it, and some lie between.", "The hybrid's gaps of these glasses can miss those of real films by about 2 eV either way. Silica's is 9.9 eV against a measured 8.9 (Afanas'ev and Stesmans, 2000), and MgO's barriers on GaN are 2.3 eV for holes and 0.1 for electrons, against a measured 1.2 and 2.8 (Supardan and colleagues, 2019)."], "quench_ps": 13.8, "partly_crystallised": false, "density_g_cm3": 7.368, "optical_permittivity_zz": 4.17, "gap_ev": {"r2scan": 2.927, "hse06": 3.735, "dielectric_dependent_pbe0": 4.378, "dielectric_dependent_pbe0_with_vibrations": 3.781}, "cations": {"Ge": {"anions_around": 4.125, "median_bond_angstrom": 1.805}, "Tb": {"anions_around": 6.062, "median_bond_angstrom": 2.328}}, "largest_force_left_ev_angstrom": 0.019, "structure_from_learned_potential": {"lattice_angstrom": [[11.47, 0.0, 0.0], [0.0, 11.47, 0.0], [0.0, 0.0, 11.47]], "sites_fractional": [["Ge", 0.6322, 0.772, 0.7271], ["O", 0.2357, 0.641, 0.2315], ["N", 0.7115, 0.1638, 0.9143], ["Tb", 0.4074, 0.0269, 0.3184], ["Tb", 0.9269, 0.0262, 0.357], ["Tb", 0.1581, 0.2079, 0.4918], ["Tb", 0.1625, 0.2351, 0.1522], ["Tb", 0.8774, 0.3323, 0.9849], ["O", 0.5258, 0.3419, 0.7181], ["N", 0.5023, 0.6247, 0.1096], ["O", 0.8926, 0.5545, 0.5392], ["Tb", 0.4574, 0.7409, 0.5202], ["N", 0.073, 0.9877, 0.5123], ["Tb", 0.1278, 0.7984, 0.2498], ["N", 0.7315, 0.8878, 0.7861], ["Tb", 0.8254, 0.7334, 0.4622], ["Tb", 0.4033, 0.7366, 0.2409], ["O", 0.4812, 0.8908, 0.1493], ["Ge", 0.0312, 0.5595, 0.4659], ["Tb", 0.3925, 0.435, 0.3698], ["O", 0.9678, 0.1509, 0.9925], ["O", 0.0552, 0.1845, 0.3323], ["Tb", 0.6587, 0.9823, 0.5348], ["O", 0.2362, 0.0485, 0.8761], ["Tb", 0.4644, 0.2157, 0.5755], ["Ge", 0.1546, 0.472, 0.8654], ["O", 0.3044, 0.0786, 0.4859], ["O", 0.2215, 0.8374, 0.0837], ["Tb", 0.6327, 0.2416, 0.3268], ["Ge", 0.2689, 0.4639, 0.619], ["Ge", 0.2211, 0.94, 0.4816], ["O", 0.0768, 0.5983, 0.8152], ["Tb", 0.6539, 0.5177, 0.2005], ["O", 0.8484, 0.0502, 0.5452], ["Ge", 0.8924, 0.8095, 0.0948], ["Tb", 0.4746, 0.5067, 0.7908], ["O", 0.2774, 0.8362, 0.5872], ["Tb", 0.3616, 0.2452, 0.8557], ["O", 0.5465, 0.3595, 0.4603], ["N", 0.5815, 0.6655, 0.8244], ["Tb", 0.6517, 0.94, 0.2376], ["O", 0.2942, 0.099, 0.1861], ["O", 0.5739, 0.1135, 0.1967], ["O", 0.1998, 0.5387, 0.0006], ["O", 0.4656, 0.1291, 0.96], ["Tb", 0.5841, 0.2471, 0.0496], ["Tb", 0.9127, 0.3136, 0.2917], ["O", 0.2566, 0.3916, 0.22], ["O", 0.4545, 0.613, 0.3812], ["N", 0.2786, 0.4307, 0.7772], ["O", 0.729, 0.6248, 0.3509], ["O", 0.5104, 0.3787, 0.2152], ["Tb", 0.1206, 0.7204, 0.6624], ["O", 0.406, 0.1083, 0.7237], ["Tb", 0.7034, 0.2776, 0.7389], ["Tb", 0.5676, 0.7695, 0.9953], ["N", 0.0416, 0.2077, 0.6548], ["N", 0.2996, 0.3422, 0.5233], ["O", 0.5271, 0.8705, 0.3871], ["O", 0.7946, 0.3453, 0.5872], ["N", 0.0015, 0.3594, 0.1334], ["O", 0.4671, 0.3836, 0.9516], ["O", 0.3834, 0.5771, 0.6213], ["O", 0.0267, 0.7065, 0.4142], ["O", 0.4548, 0.8956, 0.8974], ["Tb", 0.3766, 0.475, 0.0874], ["O", 0.0433, 0.3667, 0.8557], ["Tb", 0.8326, 0.0321, 0.964], ["Ge", 0.8857, 0.8591, 0.7817], ["O", 0.8193, 0.4044, 0.8173], ["Tb", 0.1278, 0.7323, 0.959], ["N", 0.7446, 0.8548, 0.0806], ["Tb", 0.3406, 0.9893, 0.0364], ["O", 0.6303, 0.1206, 0.6583], ["O", 0.7462, 0.3955, 0.3326], ["O", 0.5498, 0.1069, 0.4363], ["Tb", 0.0923, 0.1677, 0.855], ["O", 0.9541, 0.0036, 0.7716], ["O", 0.1947, 0.8067, 0.8062], ["Tb", 0.3292, 0.9311, 0.755], ["O", 0.7761, 0.9011, 0.3846], ["O", 0.0316, 0.458, 0.3555], ["O", 0.9459, 0.8355, 0.9327], ["N", 0.2717, 0.877, 0.3488], ["Tb", 0.0987, 0.5146, 0.1803], ["O", 0.2181, 0.2661, 0.9742], ["N", 0.1266, 0.5323, 0.5873], ["Ge", 0.979, 0.066, 0.6221], ["O", 0.7258, 0.3788, 0.0896], ["O", 0.9646, 0.908, 0.1941], ["Tb", 0.7032, 0.4794, 0.4905], ["O", 0.6649, 0.7156, 0.5813], ["O", 0.9894, 0.6888, 0.1142], ["Tb", 0.5723, 0.0392, 0.8218], ["O", 0.9357, 0.776, 0.6673], ["O", 0.8024, 0.1474, 0.2913], ["Tb", 0.9467, 0.4125, 0.6825], ["O", 0.5257, 0.8777, 0.662]]}, "structure_after_r2scan": {"lattice_angstrom": [[11.299, 0.226, -0.403], [0.226, 11.15, 0.261], [-0.403, 0.261, 11.78]], "sites_fractional": [["Ge", 0.6355, 0.7569, 0.7007], ["O", 0.2549, 0.6206, 0.2919], ["N", 0.7434, 0.1475, 0.939], ["Tb", 0.3923, 0.0336, 0.3285], ["Tb", 0.912, 0.0403, 0.3408], ["Tb", 0.1357, 0.2539, 0.47], ["Tb", 0.1489, 0.2205, 0.1376], ["Tb", 0.8833, 0.3192, 0.9819], ["O", 0.5056, 0.3539, 0.721], ["N", 0.4945, 0.6027, 0.0917], ["O", 0.8788, 0.5509, 0.5109], ["Tb", 0.4145, 0.7545, 0.4938], ["N", 0.0429, 0.0099, 0.5001], ["Tb", 0.135, 0.7921, 0.2659], ["N", 0.7303, 0.8854, 0.7389], ["Tb", 0.8475, 0.7493, 0.4741], ["Tb", 0.4085, 0.7203, 0.2154], ["O", 0.4947, 0.8606, 0.1177], ["Ge", 0.0257, 0.5482, 0.4639], ["Tb", 0.3807, 0.4485, 0.371], ["O", 0.0125, 0.1351, 0.0052], ["O", 0.0434, 0.1873, 0.3063], ["Tb", 0.6661, 0.9928, 0.5529], ["O", 0.2458, 0.0648, 0.8669], ["Tb", 0.4531, 0.2206, 0.582], ["Ge", 0.1616, 0.4483, 0.8903], ["O", 0.2801, 0.1017, 0.487], ["O", 0.2362, 0.8083, 0.1063], ["Tb", 0.6344, 0.2339, 0.3501], ["Ge", 0.2575, 0.4661, 0.6297], ["Ge", 0.1955, 0.9634, 0.4885], ["O", 0.0743, 0.5873, 0.8313], ["Tb", 0.6543, 0.5096, 0.1945], ["O", 0.8209, 0.1183, 0.5003], ["Ge", 0.8638, 0.7645, 0.1672], ["Tb", 0.4649, 0.5136, 0.8082], ["O", 0.2465, 0.8558, 0.6016], ["Tb", 0.3724, 0.2395, 0.8599], ["O", 0.54, 0.3542, 0.4646], ["N", 0.5924, 0.6577, 0.808], ["Tb", 0.6403, 0.9151, 0.2374], ["O", 0.2897, 0.0759, 0.1676], ["O", 0.5583, 0.095, 0.2258], ["O", 0.2036, 0.5384, 0.0176], ["O", 0.4857, 0.1145, 0.9747], ["Tb", 0.6153, 0.2196, 0.0744], ["Tb", 0.8956, 0.3297, 0.26], ["O", 0.2643, 0.3672, 0.2297], ["O", 0.4976, 0.6042, 0.3836], ["N", 0.2749, 0.4303, 0.7856], ["O", 0.789, 0.6888, 0.2763], ["O", 0.5267, 0.3595, 0.2173], ["Tb", 0.1402, 0.7074, 0.6844], ["O", 0.4243, 0.105, 0.7349], ["Tb", 0.6906, 0.2962, 0.7578], ["Tb", 0.583, 0.7488, 0.9839], ["N", 0.0297, 0.24, 0.6325], ["N", 0.295, 0.3619, 0.5246], ["O", 0.5, 0.8572, 0.3493], ["O", 0.7671, 0.3719, 0.6145], ["N", 0.0072, 0.3729, 0.1222], ["O", 0.4954, 0.3642, 0.9559], ["O", 0.3446, 0.6034, 0.6256], ["O", 0.0305, 0.6987, 0.4081], ["O", 0.4765, 0.8896, 0.8859], ["Tb", 0.382, 0.4302, 0.0853], ["O", 0.0443, 0.3471, 0.8556], ["Tb", 0.8725, 0.001, 0.0152], ["Ge", 0.8897, 0.8784, 0.7568], ["O", 0.8168, 0.4183, 0.8317], ["Tb", 0.1174, 0.7291, 0.9654], ["N", 0.7493, 0.8411, 0.0739], ["Tb", 0.3522, 0.9746, 0.0293], ["O", 0.6411, 0.1314, 0.6739], ["O", 0.7401, 0.4101, 0.3472], ["O", 0.5318, 0.1047, 0.4546], ["Tb", 0.0753, 0.1516, 0.8311], ["O", 0.9393, 0.0305, 0.7275], ["O", 0.221, 0.7951, 0.8316], ["Tb", 0.3399, 0.9303, 0.7525], ["O", 0.7631, 0.9172, 0.4004], ["O", 0.0421, 0.4363, 0.3652], ["O", 0.9573, 0.8655, 0.8978], ["N", 0.2631, 0.8829, 0.3792], ["Tb", 0.1151, 0.5101, 0.1891], ["O", 0.2418, 0.3096, 0.984], ["N", 0.1041, 0.5235, 0.5997], ["Ge", 0.9562, 0.1079, 0.5887], ["O", 0.7483, 0.3794, 0.1027], ["O", 0.9484, 0.8976, 0.2158], ["Tb", 0.6747, 0.4964, 0.495], ["O", 0.6848, 0.6981, 0.5689], ["O", 0.9976, 0.6853, 0.1321], ["Tb", 0.6003, 0.0342, 0.836], ["O", 0.9518, 0.7872, 0.6546], ["O", 0.7873, 0.1624, 0.2365], ["Tb", 0.9371, 0.4319, 0.6924], ["O", 0.5135, 0.8581, 0.6285]]}, "run_times": ["r²SCAN and HSE06 on the channel's crystal in our DFT code (8 atoms): 8 s on 16 vCPUs (Intel Xeon).", "melt, quench and vibrations of the glass with PET-MAD, 6 runs (98 atoms): 999 to 2,184 s each on 4 vCPUs (AMD EPYC, Intel Xeon).", "r²SCAN relaxation of the glass in our DFT code, 6 runs (98 atoms): 214 to 774 s each on 16 vCPUs (AMD EPYC, Intel Xeon).", "levels of the glass in our DFT code, once with HSE06 and twice with dielectric-dependent PBE0, 6 runs (98 atoms): 334 to 624 s each on 16 vCPUs (Intel Xeon).", "melt and quench of the insulator on the channel with PET-MAD, 10 runs (277 atoms): 549 to 6,176 s each on 16 vCPUs (AMD EPYC, Intel Xeon).", "r²SCAN relaxation of the stack in our DFT code, 10 runs (373 atoms): 424 to 878 s each on 16 vCPUs (AMD EPYC, Intel Xeon)."]}